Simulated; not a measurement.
{"subject": "Diffusion of one Ni adatom on Ir(110)", "series": ["Adatoms on Ir(110), in which the adatom changes", "Ni adatoms on metals' fcc (110) faces, in which the substrate's metal changes"], "substrate": "The cell has Ir₈₄ and one adatom, in 10.83 × 11.49 Å at 90°, and is 23.6 Å high. It was cut from the fcc crystal (a = 3.830 Å in PBEsol), with close-packed rows along x, and its lowest 36 atoms are held. The clean slab was relaxed in each semilocal method, also from one random shake, which found nothing lower by over 0.02 eV. No other reconstruction was tried, whatever the real face does.", "method": {"PBEsol": "Plane-wave PAW in the DFT code, with a cutoff of 420 eV (the middle of a smooth one), 3 × 3 k-points centred on Γ, Gaussian smearing of 0.15 eV extrapolated to zero, and a dipole correction. Spin is collinear, with a free moment. Each site and saddle is converged to 0.03 eV/Å on DFT's own forces, and each saddle's DFT curvature along its path is negative or nearly zero, unless a doubt says otherwise. Forces had an SCF tolerance of 1e-6 eV an atom, which is looser than the default. Each energy had the default, and the program's search for lower electronic states. In a magnetic slab that search keeps the order of the slab's moments.", "r²SCAN+rVV10": "Converged in the same way at its own lattice constant (+0.1%), with a cutoff of 570 eV. Its points began at PBEsol's, and it had no search of its own for other sites or paths.", "RPBE": "Converged in the same way at its own lattice constant (+1.5%), with a cutoff of 420 eV. Its points began at PBEsol's, and it had no search of its own for other sites or paths.", "search": "The learned potential PET-OMat-S v1.0.0 and then PET-OMAD-S v1.0.0, corrected to this case's 24 PBEsol points, proposed the structures. From 9 unlike places it found 2 sites and traced 2 paths between sites, and 2 exchanges with one surface atom, of which DFT followed the lowest if it came within about 0.6 eV of the hops. Every energy here is DFT's, but which sites a saddle joins, and the stability of each point in other directions, rest on that corrected potential.", "left_out": "The energies have no zero-point or thermal part, and no spin–orbit coupling. The cell is neutral, and the surface has no defects but those named."}, "known_errors": ["Against 87 measured barriers on flat faces, mostly of metals, r²SCAN+rVV10's median error is 26% (0.08 eV), more often too high than too low, which misses our mark of 20%. Between cases that share an adatom or a substrate and differ by over 0.1 eV, it has the right order in 169 of 186 pairs, with a mean error of 47% of the mean difference. The measurements have errors too, and those of different laboratories sometimes differ severalfold. On the 67 that all three have, the median errors are 25% in r²SCAN+rVV10, 26% in PBEsol and 19% in RPBE.", "Against 26 measured adsorption energies of metal atoms, nearly all on metals, r²SCAN+rVV10's median error is 26% (0.53 eV; always guessing the measured median gives 15%), and it binds too strongly in 21. That misses our mark of 10%.", "A harder search from other starts, begun on another potential, was made for 24 random cases of this sort. It changed none of 31 barriers by over 0.03 eV, and 2 more had a value in only one of the searches. Rearranged structures are only met by chance, and it met one over 0.1 eV below the usual search's lowest in 1 of those cases. In one its lowest site was 1.6 eV (20%) higher.", "In 15 random cases on flat metals, two more layers with a finer k-mesh and more vacuum changed barriers by a mean of 0.01 eV (2% of their mean size) and at most 0.03 eV, and adsorption energies by a mean of 0.04 eV (1% or less of their mean size) and at most 0.14 eV. In 1 case the larger cell gave no barrier. In one more the two cells' lowest sites were unlike structures, 2.8 eV apart.", "In 11 random cases on flat metals, a wider cell changed barriers by a mean of 0.01 eV (3% of their mean size) and at most 0.07 eV, and adsorption energies by a mean of 0.04 eV (1% of their mean size) and at most 0.11 eV. In one more the two cells' lowest sites were unlike structures, 1.1 eV apart."], "meanings": "An adsorption energy is from the clean slab and the free atom, and is negative where the atom binds. A barrier for hopping is the highest saddle on the lowest route that was found from the adatom's lowest site to a copy of it, less that site's energy. A structure counts as rearranged, and not as a site, if an atom of the slab has left its place, or if the adatom lies over 2 Å below where it would touch the slab from above (by covalent radii). In an exchange the adatom takes a surface atom's place, and that atom becomes the adatom. Its barrier also counts from the lowest site.", "doubts": ["Some of these results are doubtful; see the notes after them."], "energies_eV": {"barrier for hopping, in the easiest direction": {"PBEsol": 0.753, "r²SCAN+rVV10": 0.677, "RPBE": 0.656}, "barrier for hopping, in any other direction": {"PBEsol": 1.42, "r²SCAN+rVV10": 1.34, "RPBE": 1.132}, "barrier for exchange with a surface atom": {"PBEsol": 1.378, "r²SCAN+rVV10": 1.219, "RPBE": 1.177}, "adsorption energy": {"PBEsol": -5.575, "r²SCAN+rVV10": -4.912, "RPBE": -4.278}}, "agreement_between_methods": ["The barrier for hopping spans 0.097 eV among these 3 methods, or 14% of their mean size.", "The adsorption energy spans 1.297 eV among these 3 methods, or 26% of their mean size.", "Of the easiest hop and exchange, the easiest hop is lower in PBEsol, r²SCAN+rVV10 and RPBE.", "They agree on the sign of each energy that more than one of them gives."], "rates_per_second": {"about": "At 25, 100, 250 and 400 °C, for crossing one copy of that saddle from the site that its barrier counts from, by transition-state theory with no tunnelling or recrossing. Every method takes PBEsol's prefactors, which treat the adatom alone, on a held slab, as a quantum harmonic oscillator. The prefactors haven't been checked against measurements, and an error of 0.1 eV in a barrier changes a rate 49-fold at 25 °C and 5.6-fold at 400 °C.", "hopping, in the easiest direction": {"prefactor": "1.9e12, 1.9e12, 1.9e12, 1.9e12 (from vibrations of 2.4, 4.5 and 7.3 THz at the site, and 6.0 and 6.8 THz across the saddle)", "PBEsol": "3.6e-1, 1.3e2, 1.1e5, 4.4e6", "r²SCAN+rVV10": "6.8e0, 1.4e3, 5.7e5, 1.6e7", "RPBE": "1.5e1, 2.6e3, 9.1e5, 2.3e7", "fastest_over_slowest": "44, 20, 8.6, 5.3"}, "hopping, in any other direction": {"prefactor": "2.0e12, 2.0e12, 2.0e12, 2.0e12 (from vibrations of 2.4, 4.5 and 7.3 THz at the site, and 5.2 and 7.4 THz across the saddle)", "PBEsol": "2.0e-12, 1.4e-7, 4.3e-2, 4.8e1", "r²SCAN+rVV10": "4.6e-11, 1.6e-6, 2.5e-1, 1.9e2", "RPBE": "1.5e-7, 1.1e-3, 2.5e1, 6.9e3", "fastest_over_slowest": "7.4e4, 7.8e3, 5.9e2, 1.4e2"}, "exchange with a surface atom": {"prefactor": "1.9e12, 1.9e12, 1.9e12, 1.9e12 (assumed to be that for hopping in the easiest direction, so these rates may be tenfold off or more)", "PBEsol": "9.7e-12, 4.7e-7, 1.0e-1, 9.2e1", "r²SCAN+rVV10": "4.7e-9, 6.5e-5, 3.4e0, 1.4e3", "RPBE": "2.4e-8, 2.4e-4, 8.7e0, 2.9e3", "fastest_over_slowest": "2.5e3, 5.2e2, 86, 32"}}, "routes_in_PBEsol": {"barrier for hopping, in the easiest direction": "The route runs along the close-packed rows. On the corrected potential the route has 1 move, of 2.7 Å, and advances by (-2.7, 0.0) Å.", "barrier for hopping, in any other direction": "The route runs across the close-packed rows. On the corrected potential the route has 1 move, of 3.8 Å, and advances by (0.0, 3.8) Å.", "barrier for exchange with a surface atom": "On the corrected potential the Ir atom that is pushed out ends 4.8 Å from where the adatom was, across the close-packed rows."}, "sites_and_saddles_in_PBEsol": {"lowest site": {"place": "a hollow of the trough", "nearest_neighbours_A": "1 Ir at 2.39, 2 Ir at 2.56, 2 Ir at 2.57", "height_over_the_clean_slab's_outermost_atom_A": 1.13, "most_displaced_atom_of_the_slab": "Ir, by 0.08 Å", "adatom's_Bader_charge_e": 0.19, "adatom's_Hirshfeld_moment_muB": 0.0, "change_in_the_work_function_eV": -0.06, "atoms_around_the_adatom_A": "Ni 0.00 0.00 0.00; Ir 0.00 0.00 -2.39; Ir -1.35 -1.88 -1.10; Ir -1.35 1.88 -1.10; Ir 1.35 -1.88 -1.10; Ir 1.35 1.88 -1.10; Ir -2.73 0.00 -2.33; Ir 2.73 0.00 -2.32"}, "saddle of the hop in the easiest direction": {"energy_over_the_lowest_site_eV": 0.753, "place": "a long bridge, in the trough", "nearest_neighbours_A": "2 Ir at 2.34, 2 Ir at 2.61", "height_over_the_clean_slab's_outermost_atom_A": 1.14, "most_displaced_atom_of_the_slab": "Ir, by 0.13 Å", "adatom's_Bader_charge_e": 0.23, "adatom's_Hirshfeld_moment_muB": 0.0, "change_in_the_work_function_eV": -0.12, "adatom's_rough_share_of_the_motion_along_the_path": 0.97, "atoms_around_the_adatom_A": "Ni 0.00 0.00 0.00; Ir 0.00 -2.05 -1.14; Ir 0.00 2.05 -1.14; Ir 1.34 0.00 -2.24; Ir -1.34 0.00 -2.24; Ir 2.72 -1.94 -1.12; Ir 2.72 1.94 -1.12; Ir -2.72 -1.94 -1.12; Ir -2.72 1.94 -1.12"}, "saddle of the hop in another direction": {"energy_over_the_lowest_site_eV": 1.42, "place": "a short bridge, on a row", "nearest_neighbours_A": "2 Ir at 2.29", "height_over_the_clean_slab's_outermost_atom_A": 1.81, "most_displaced_atom_of_the_slab": "Ir, by 0.11 Å", "adatom's_Bader_charge_e": 0.17, "adatom's_Hirshfeld_moment_muB": 0.0, "change_in_the_work_function_eV": -0.31, "adatom's_rough_share_of_the_motion_along_the_path": 1.0, "atoms_around_the_adatom_A": "Ni 0.00 0.00 0.00; Ir -1.46 0.01 -1.77; Ir 1.46 0.01 -1.77; Ir 0.00 -1.88 -2.99; Ir 0.00 1.90 -2.99; Ir -1.35 -3.82 -1.81; Ir 1.35 -3.82 -1.81; Ir -1.35 3.84 -1.81; Ir 1.35 3.84 -1.81; Ir -2.71 -1.90 -2.99; Ir 2.71 -1.90 -2.99; Ir -4.08 0.01 -1.82; Ir 4.08 0.01 -1.82; Ir -2.71 1.93 -2.99; Ir 2.71 1.93 -2.99"}, "saddle of the exchange": {"energy_over_the_lowest_site_eV": 1.378, "nearest_neighbours_A": "1 Ir at 2.35, 1 Ir at 2.40, 1 Ir at 2.53, 1 Ir at 2.65", "height_over_the_clean_slab's_outermost_atom_A": 0.49, "most_displaced_atom_of_the_slab": "Ir, by 1.74 Å, with its neighbours 1 Ni at 2.35, 1 Ir at 2.43, 1 Ir at 2.57, 1 Ir at 2.63, 1 Ir at 2.83 Å", "adatom's_Bader_charge_e": 0.23, "adatom's_Hirshfeld_moment_muB": 0.0, "change_in_the_work_function_eV": 0.03, "adatom's_rough_share_of_the_motion_along_the_path": 0.57, "atoms_around_the_adatom_A": "Ni 0.00 0.00 0.00; Ir -0.83 -2.17 0.40; Ir 1.18 1.13 -1.76; Ir -1.56 1.08 -1.67; Ir 2.50 -0.75 -0.47; Ir -0.20 2.96 -0.48; Ir -2.88 -0.88 -0.45; Ir -0.21 -0.79 -3.08; Ir 1.10 -2.66 -1.62; Ir -1.61 -2.76 -1.83; Ir 2.51 3.02 -0.48; Ir 2.48 -0.80 -3.09"}, "end of the exchange": {"nearest_neighbours_A": "1 Ir at 2.55, 2 Ir at 2.58, 2 Ir at 2.61, 1 Ir at 2.72, 2 Ir at 2.73", "height_over_the_clean_slab's_outermost_atom_A": -0.05, "most_displaced_atom_of_the_slab": "Ir, by 2.73 Å, with its neighbours 2 Ir at 2.51, 1 Ir at 2.52, 1 Ir at 2.67, 1 Ni at 2.73 Å", "place": "in the place of the atom that it pushed out", "adatom's_Bader_charge_e": 0.25, "adatom's_Hirshfeld_moment_muB": 0.0, "change_in_the_work_function_eV": -0.07, "atoms_around_the_adatom_A": "Ni 0.00 0.00 0.00; Ir -0.01 0.04 -2.55; Ir 1.36 -1.86 -1.15; Ir 1.32 1.92 -1.11; Ir -1.35 -1.87 -1.22; Ir -1.37 1.92 -1.12; Ir -2.72 -0.02 0.10; Ir 2.72 0.04 0.04; Ir -1.51 -1.88 1.29; Ir 2.69 0.04 -2.56; Ir 0.01 -3.72 0.09; Ir -2.72 0.04 -2.57; Ir -0.02 3.85 0.04"}}, "clean_surface": {"work_function_eV": {"PBEsol": 5.07, "r²SCAN+rVV10": 5.05, "RPBE": 4.83}, "top_layer's_d_band_centre_from_the_Fermi_level_eV": {"PBEsol": {"Ir": -2.09}}, "largest_Hirshfeld_moment_of_an_atom_muB": {"PBEsol": 0.0, "r²SCAN+rVV10": 0.41, "RPBE": 0.0}}, "free_atom": {"moment_muB": {"PBEsol": 2.0, "r²SCAN+rVV10": 2.0, "RPBE": 2.0}}, "notes_on_the_results": {"doubts": ["For the lowest site, saddle of the hop in another direction and clean slab, the program warned in r²SCAN+rVV10 that it couldn't confirm the electronic state as the lowest.", "The clean slab is magnetic in r²SCAN+rVV10 (up to 0.41 μB on an atom), but not in PBEsol and RPBE. That magnetism may be an error of the functional, which its values then carry."]}, "run_times": ["r²SCAN+rVV10 relaxation of a bulk metal in the DFT code (1 atoms): 12 s on 8 vCPUs (AMD EPYC).", "r²SCAN+rVV10 relaxation of a clean slab (84 atoms): 2,723 s on 16 vCPUs (AMD EPYC).", "PBEsol relaxation of a bulk metal in the DFT code (1 atoms): 8 s on 8 vCPUs (AMD EPYC).", "PBEsol relaxation of a clean slab, 2 runs (84 atoms): 101 to 340 s each on 16 vCPUs (AMD EPYC).", "search for sites and paths on the learned potential PET-OMat-S v1.0.0 (85 atoms): 95 s on 8 vCPUs (AMD EPYC).", "PBEsol single points that steer the search in the DFT code, 5 runs (85 atoms): 12 to 23 s each on one H100.", "search for sites and paths on the learned potential PET-OMAD-S v1.0.0, corrected to the DFT points so far, 2 runs (85 atoms): 167 to 168 s each on 8 vCPUs (AMD EPYC, Intel Xeon).", "PBEsol points that settle a minimum, and its search for lower states, in the DFT code, 2 runs (85 atoms): 38 to 61 s each on one H100.", "PBEsol points that settle a saddle, and its search for lower states, in the DFT code, 3 runs (85 atoms): 54 to 65 s each on one H100.", "PBEsol single point of a clean slab, with the search for lower states, in the DFT code (84 atoms): 331 s on 16 vCPUs (AMD EPYC).", "PBEsol states of a free atom in the DFT code (1 atoms): 58 s on 8 vCPUs (AMD EPYC).", "PBEsol single points for the adatom's vibrations in the DFT code, 3 runs (85 atoms): 20 to 24 s each on one H100.", "r²SCAN+rVV10 single point of a clean slab, with the search for lower states, in the DFT code (84 atoms): 2,561 s on 16 vCPUs (AMD EPYC).", "r²SCAN+rVV10 states of a free atom in the DFT code (1 atoms): 123 s on 8 vCPUs (AMD EPYC).", "r²SCAN+rVV10 points that settle a minimum, and its search for lower states, in the DFT code (85 atoms): 119 s on one H100.", "r²SCAN+rVV10 points that settle a saddle, and its search for lower states, in the DFT code, 3 runs (85 atoms): 102 to 136 s each on one H100.", "RPBE relaxation of a bulk metal in the DFT code (1 atoms): 9 s on 8 vCPUs (AMD EPYC).", "RPBE relaxation of a clean slab, 2 runs (84 atoms): 121 to 388 s each on 16 vCPUs (AMD EPYC).", "RPBE single point of a clean slab, with the search for lower states, in the DFT code (84 atoms): 353 s on 16 vCPUs (AMD EPYC).", "RPBE states of a free atom in the DFT code (1 atoms): 18 s on 8 vCPUs (AMD EPYC).", "RPBE points that settle a minimum, and its search for lower states, in the DFT code (85 atoms): 34 s on one H100.", "RPBE points that settle a saddle, and its search for lower states, in the DFT code, 3 runs (85 atoms): 41 to 47 s each on one H100."]}